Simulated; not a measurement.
{"formula": "PdGa5", "space_group": "I4/mcm", "property": "surface energy and work function", "of": {"face": "(1 1 0)", "termination": "half a plane of Ga, with Ga at 1.32 Å beneath it as cut"}, "method": {"name": "r²SCAN on a slab", "program": "dft", "known_error": "In our r²SCAN tests, work functions were 0.2 eV too low on average and up to 0.7 (37 faces of 16 crystals), and five elements' mean surface energies within 21% of measurement; compounds' are untested."}, "notes": ["The surface stress is rough: in our test on one face of a metal, it went from 0.8 to 1.9 N/m with the mesh and the thickness.", "The cut leaves half of one plane on each side, and a face that ends in a whole plane can have very different values.", "The cut breaks 31.0 Ga–Ga (2.64 to 2.90 Å) and 8.9 Pd–Ga (2.70 Å) bonds per nm², for the two new faces together.", "The slab is bare and stoichiometric. A learned potential (PET-OMat) chose its cut and starting positions, from which r²SCAN relaxed it. A reconstruction may have been missed, and no other thickness was tried."], "caution": "Some of these results are doubtful; see the notes after them.", "values": {"surface_energy_J_per_m2": 0.77, "work_function_eV": 4.15, "tensile_surface_stress_averaged_over_directions_N_per_m": 1.6, "outer_atoms_move_out_from_slab_middle_A": {"Ga": -0.34}}, "structure": {"cell": {"a": 6.434, "c": 9.916}, "sites": [["Pd", "4a", 0, 0, 0.25], ["Ga", "4c", 0, 0, 0], ["Ga", "16l", 0.1453, 0.6453, 0.1395]], "relaxed_in": "r²SCAN", "starting_structure": "a measured one from the Crystallography Open Database", "slab": {"atoms": 36, "thickness_A": 13.6, "surface_cell": {"a": 6.73, "b": 6.73, "gamma": 94.9}}}, "ground_state": {"method": "r²SCAN", "program": "dft", "energy_above_hull_meV_per_atom": 12, "magnetic_order": "none"}, "notes_on_the_results": {"notes": ["Relaxing moves Ga atoms by up to 1.4 Å, so the values are of a face that has rearranged, and may no longer end as it was cut.", "Another cut of this face gives 0.7 J/m², as the mean of its two sides."]}, "run_times": {"this_property": ["The learned potential PET-OMat, first guess at the structure, which DFT may not use (12 atoms): 8 s on 4 vCPUs (AMD EPYC).", "The learned potential PET-OMat, screening and relaxations of candidate slabs, 3 runs (at most 112 atoms): from 80 s (1 face) to 4.0 min (13 faces) on 16 vCPUs, summing to 6.7 min.", "r²SCAN relaxation in a fixed cell, 6 runs (cell with vacuum): from 34 s (36 atoms, 36 k-points, 5 steps) to 3.8 min (72 atoms, 18 k-points, 8 steps) on 16 vCPUs (AMD EPYC), summing to 11 min.", "r²SCAN single point, 11 runs: from 28 s (12 atoms, 1,134 k-points) to 3.0 min (72 atoms, 45 k-points, cell with vacuum) on 16 vCPUs (AMD EPYC), summing to 13 min.", "Together these used 8.2 vCPU-hours.", "These runs were for 6 cuts of its faces together."]}}